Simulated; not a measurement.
{"formula": "BaAg2Hg2O4", "space_group": "P4/nbm", "property": "elastic stiffness", "method": {"name": "r²SCAN, from the stresses under strains of about 1% with the atoms relaxed, at 0 K", "program": "dft", "known_error": "In our tests of r²SCAN on semiconductors and insulators without moments, the bulk modulus was typically 6% from the measured one (167 crystals), and the shear modulus 4%, mostly too high (57)."}, "notes": ["The constants are the independent ones, in Voigt's notation, with x along a and y in the plane of a and b.", "The first three moduli are a polycrystal's, as Hill's means of Reuss's and Voigt's bounds, and they give the sound speeds and the Debye temperature. The hydrostatic bulk modulus is a single crystal's, in the limit of zero pressure. The minimum conductivity is Cahill's estimate of what vibrations alone would carry in the same solid fully disordered, at high temperature, and isn't the crystal's.", "An elastically stable crystal can still have unstable vibrations.", "The values leave out spin–orbit coupling.", "The remaining notes are on the crystal's structure and ground state.", "r²SCAN puts Cu's and Ag's filled d levels too high, so such a compound's gap is typically 0.8 to 1.5 eV too narrow, and can close."], "values": {"bulk_modulus_GPa": 57.9, "shear_modulus_GPa": 20.3, "young_modulus_GPa": 54.5, "poisson_ratio": 0.34, "elastically_stable": true, "elastic_constants_GPa": {"C11": 77.3, "C12": 39.4, "C13": 44.3, "C33": 125, "C44": 14.4, "C66": 27.7}, "density_g_per_cm3": 8.24, "hydrostatic_bulk_modulus_GPa": 56.3, "bulk_modulus_bounds_GPa": [56.3, 59.5], "shear_modulus_bounds_GPa": [19.1, 21.4], "universal_anisotropy_index": 0.66, "bulk_over_shear_modulus": 2.85, "young_moduli_along_x_y_z_GPa": [52.5, 52.5, 91.7], "linear_compressibilities_along_x_y_z_per_TPa": [7.57, 7.57, 2.63], "longitudinal_sound_speed_km_per_s": 3.21, "transverse_sound_speed_km_per_s": 1.57, "mean_sound_speed_km_per_s": 1.76, "debye_temperature_K": 199, "minimum_lattice_thermal_conductivity_W_per_m_K": 0.51}, "structure": {"origin_choice": 2, "cell": {"a": 6.821, "c": 7.091}, "sites": [["Ag", "4e", 0, 0, 0], ["Ba", "2b", 0.25, 0.25, 0.5], ["Hg", "4h", 0.75, 0.25, 0.2795], ["O", "8m", 0.0419, 0.9581, 0.2887]], "relaxed_in": "r²SCAN", "starting_structure": "a measured one from the Crystallography Open Database"}, "ground_state": {"method": "r²SCAN", "program": "dft", "energy_above_hull_meV_per_atom": 0, "magnetic_order": "none"}, "run_times": {"this_property": ["r²SCAN relaxation in a fixed cell for the elastic constants, 5 runs (18 atoms, 54 k-points): from 7 s (1 step) to 17 s (4 steps) on 16 vCPUs (AMD EPYC), summing to 68 s."]}}